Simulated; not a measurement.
{"formula": "AgAu14Al", "space_group": "P4/mmm", "property": "plasma frequency and Fermi velocity", "method": {"name": "r²SCAN", "program": "The DFT code and BoltzTraP2 26.3.1", "known_error": "In our tests on 28 metals, its plasma frequencies missed the measured ones by 13% in the median and were mostly too high, most of all in the magnets Fe and FeSn, at 1.7 and 2.6 times the measured."}, "notes": ["BoltzTraP2 interpolated the bands from 3312 irreducible k-points. The sums over the Fermi surface are at 300 K, without spin–orbit coupling. The plasma frequency is Drude's, unscreened. All electrons are taken to have one mean free path λ, which isn't calculated. Correlations that make electrons heavier are left out."], "structure": {"cell": {"a": 5.841, "c": 8.124}, "sites": [["Ag", "1a", 0, 0, 0], ["Au", "1b", 0, 0, 0.5], ["Au", "1d", 0.5, 0.5, 0.5], ["Au", "2e", 0, 0.5, 0.5], ["Au", "2f", 0, 0.5, 0], ["Au", "8r", 0.2538, 0.2538, 0.2444], ["Al", "1c", 0.5, 0.5, 0]], "relaxed_in": "r²SCAN", "starting_structure": "a calculated one from the Alexandria database"}, "values": {"plasma_frequency_eV": 6.98, "rms_fermi_velocity_1e5_m_per_s": 10.8, "resistivity_times_mean_free_path_1e-16_ohm_m2": 11.3, "lowest_plasma_frequency_eV": 6.88, "highest_plasma_frequency_eV": 7.03, "resistivity_times_mean_free_path_along_best_axis_1e-16_ohm_m2": 11.3, "resistivity_times_mean_free_path_along_worst_axis_1e-16_ohm_m2": 11.3}, "ground_state": {"method": "r²SCAN", "program": "dft", "energy_above_hull_meV_per_atom": 16, "magnetic_order": "none"}, "notes_on_the_results": {"notes": ["The plasma frequency is 7.03 eV in the ab plane and 6.88 along c, with a root mean square of 6.98. On their own k-mesh, these sums have 0.28 states per eV and atom at the Fermi level."]}, "run_times": {"this_property": ["r²SCAN single point with band energies, 18 runs (16 atoms, 150 k-points): from 12 s (bands at 39 k-points) to 83 s (bands at 320 k-points) on 16 vCPUs, summing to 13 min.", "BoltzTraP2, band interpolation and Boltzmann transport, 5 runs (16 atoms, 8 bands): from 6 s (39 irreducible k-points) to 27 s (1,230 irreducible k-points) on 4 vCPUs (AMD EPYC), summing to 61 s.", "BoltzTraP2, band interpolation and Boltzmann transport (16 atoms, 8 bands, 3,312 irreducible k-points): 56 s on 32 vCPUs (AMD EPYC).", "Together these used 4.1 vCPU-hours."]}}